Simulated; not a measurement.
{"formula": "Ca2CuGa3Ge4", "space_group": "P-4m2", "property": "electric field gradients and quadrupole couplings", "method": {"name": "r²SCAN", "program": "dft", "known_error": "In our tests on 74 crystals, 83 quadrupole couplings of various elements lay typically 10% from the measured ones, and within 25% four times in five, though small ones can be far off."}, "notes": ["The gradients are for atoms at rest. Vzz is the tensor's principal value of largest size. A coupling is the size of eQVzz/h, for the isotope's tabulated quadrupole moment Q (Stone, IAEA, INDC(NDS)-0833, 2021). A site's number counts its element's sites in the structure's order."], "caution": "Some of these results are doubtful; see the notes after them.", "structure": {"cell": {"a": 4.47, "c": 9.959}, "sites": [["Ca", "2g", 0, 0.5, 0.2389], ["Cu", "1a", 0, 0, 0], ["Ga", "1b", 0.5, 0.5, 0], ["Ga", "2g", 0, 0.5, 0.6287], ["Ge", "1c", 0.5, 0.5, 0.5], ["Ge", "1d", 0, 0, 0.5], ["Ge", "2g", 0, 0.5, 0.8742]], "relaxed_in": "r²SCAN", "starting_structure": "a calculated one from the Alexandria database"}, "values": {"sites": {"Ca": {"Vzz_1e21_V_per_m2": -0.4, "asymmetry": 0.37, "isotope": "43Ca", "quadrupole_coupling_size_MHz": 0.394, "highest_NQR_line_MHz": 0.083}, "Cu": {"Vzz_1e21_V_per_m2": -1.58, "asymmetry": 0.0, "Vzz_axis": "along c", "isotope": "63Cu", "quadrupole_coupling_size_MHz": 8.4, "highest_NQR_line_MHz": 4.2}, "Ga1": {"Vzz_1e21_V_per_m2": -5.65, "asymmetry": 0.0, "isotope": "69Ga", "quadrupole_coupling_size_MHz": 23.4, "highest_NQR_line_MHz": 11.7}, "Ga2": {"Vzz_1e21_V_per_m2": -3.77, "asymmetry": 0.08, "isotope": "69Ga", "quadrupole_coupling_size_MHz": 15.6, "highest_NQR_line_MHz": 7.8}, "Ge1": {"Vzz_1e21_V_per_m2": -8.12, "asymmetry": 0.0, "isotope": "73Ge", "quadrupole_coupling_size_MHz": 38.5, "highest_NQR_line_MHz": 6.41}, "Ge2": {"Vzz_1e21_V_per_m2": -9.15, "asymmetry": 0.0, "isotope": "73Ge", "quadrupole_coupling_size_MHz": 43.3, "highest_NQR_line_MHz": 7.22}, "Ge3": {"Vzz_1e21_V_per_m2": -5.98, "asymmetry": 0.91, "isotope": "73Ge", "quadrupole_coupling_size_MHz": 28.3, "highest_NQR_line_MHz": 4.39}}}, "ground_state": {"method": "r²SCAN", "program": "dft", "energy_above_hull_meV_per_atom": 132, "magnetic_order": "none"}, "notes_on_the_results": {"notes": ["By Löwdin's projections, Cu's d orbitals hold 9.74 electrons, and dxy + dx²−y² − (dxz + dyz)/2 − dz² is −0.01, with z along the axis of Vzz. These counts move charge from anions to cations, so they compare only between sites with like neighbours, and to about 0.03 electron. A positive imbalance makes Vzz more positive, but uneven p orbitals, which aren't counted, often outweigh it.", "At Ca, Ga1, Ga2, Ge1, Ge2 and Ge3, a coarser mesh of k-points may change the gradient by up to a quarter, or by 0.04 × 10²¹ V/m² where it is small.", "Where the asymmetry is near 1, Vzz's sign and axis say little."]}, "run_times": {"this_property": ["r²SCAN single point with electric field gradients, 2 runs (10 atoms): 20 s (968 k-points) and 33 s (1,944 k-points) on 16 vCPUs (AMD EPYC).", "r²SCAN single point (10 atoms, 432 k-points): 59 s on 4 vCPUs (Intel Xeon).", "Together these used 18 vCPU-minutes."]}}